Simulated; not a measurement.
{"formula": "Zr10In3Bi3", "space_group": "P-62m", "property": "relaxed structure and formation energy", "method": {"name": "r²SCAN", "program": "our DFT code", "known_error": "On alloys and other crystals with few anions or none in our tests, it missed measured formation enthalpies by 0.05 eV per atom and volumes by 1.5% on average. Its competing phases and elements may have used any of our builds. Put on one zero, their energies agreed within 0.13 meV per atom in nine of ten, but about one magnetic run in fifty ended in another state."}, "notes": ["A learned potential took the relaxation's first steps, and DFT finished it. No distortion of lower symmetry was looked for, except any that an order of spins or orbitals brings, so the crystal may be unstable against one.", "The values with spin–orbit coupling rest on a further run, with no atom moved. All the others leave it out. In our tests on six compounds, our DFT code and VASP differed by 0.01 eV per atom on average in the coupling's effect on the formation energy.", "The hull is built from a list of measured and predicted phases of these elements, in the same method. Most of those were relaxed by a learned potential and then loosely by DFT, which in a few left the potential's cell as it was.", "In our tests the cohesive energies of 22 transition metals missed by 0.4 eV per atom on average, and a compound carries its elements' errors in proportion.", "Without spin–orbit coupling, which lowers free atoms of Tl, Pb, Bi and Po, the cohesive energy is too high.", "The states at the Fermi level are averaged over about 0.1 eV.", "A label such as Zr1 counts that element's sites, in the structure's order.", "The formation energy is relative to ω-Zr (lower in r²SCAN than its usual form), tetragonal In and rhombohedral Bi.", "Our list of phases has no other structure of this formula, so none was compared."], "values": {"formation_energy_eV_per_atom": -0.429, "energy_above_hull_meV_per_atom": 0, "cohesive_energy_eV_per_atom": 4.86, "band_gap_eV": 0.0, "states_at_fermi_level_per_eV_per_atom": 0.54, "unenhanced_sommerfeld_coefficient_mJ_per_K2_per_mol_of_atoms": 1.28, "density_g_per_cm3": 8.38, "volume_Å3_per_atom": 23.34, "magnetic_order": "none", "formation_energy_with_spin_orbit_eV_per_atom": -0.412, "band_gap_with_spin_orbit_eV": 0.0, "states_at_fermi_level_with_spin_orbit_per_eV_per_atom": 0.55, "dimensions_of_bonding": 3, "is_polar": false, "nearest_neighbours_Å": {"Zr–Zr": 2.86, "Zr–In": 2.93, "Zr–Bi": 2.97}, "neighbours": {"Zr1": "3 In (2 at 2.93 and 1 at 3.12 Å), 2 Bi at 3.17 Å and 10 Zr (4 at 3.59, 4 at 3.60 and 2 at 3.71 Å)", "Zr2": "3 Bi (2 at 2.97 and 1 at 3.12 Å), 2 In at 3.17 Å and 10 Zr (4 at 3.60, 2 at 3.61 and 4 at 3.65 Å)", "Zr3": "8 Zr (2 at 2.86 to 2.97 and 6 at 3.59 to 3.65 Å), 3 In at 3.02 Å and 3 Bi at 3.03 Å", "In": "9 Zr at 2.93 to 3.17 Å and 2 Bi at 3.46 Å", "Bi": "9 Zr at 2.97 to 3.17 Å and 2 In at 3.46 Å"}, "lowest_mixture_of_other_formulas": [{"formula": "Zr5In3", "space_group": "I4/mcm", "share_of_atoms": 0.438, "formation_energy_eV_per_atom": -0.375, "structure_is_by_analogy": true}, {"formula": "Zr2Bi", "space_group": "I4/mmm", "share_of_atoms": 0.352, "formation_energy_eV_per_atom": -0.416, "structure_is_by_analogy": true}, {"formula": "Zr5InBi3", "space_group": "P6_3/mcm", "share_of_atoms": 0.211, "formation_energy_eV_per_atom": -0.477, "structure_is_from": "OQMD"}], "energy_above_that_mixture_meV_per_atom": -18}, "structure": {"cell": {"a": 8.601, "c": 5.828}, "sites": [["Zr", "3f", 0.2489, 0, 0], ["Zr", "3g", 0.7579, 0, 0.5], ["Zr", "4h", "1/3", "2/3", 0.2453], ["In", "3f", 0.6115, 0, 0], ["Bi", "3g", 0.3947, 0, 0.5]], "relaxed_in": "r²SCAN", "before_relaxation": {"source": "a calculated one, made by putting other elements into a structure from the Materials Project or the Crystallography Open Database and relaxing it with the learned potential PET-OMat", "space_group": "P-62m", "cell": {"a": 8.625, "c": 5.845}, "sites": [["Zr", "3f", 0.2443, 0, 0], ["Zr", "3g", 0.7616, 0, 0.5], ["Zr", "4h", "1/3", "2/3", 0.2444], ["In", "3f", 0.6101, 0, 0], ["Bi", "3g", 0.3954, 0, 0.5]]}}, "notes_on_the_results": {"notes": ["The relaxed crystal is itself among the listed phases, one from Alexandria.", "No lower state came from starting with parallel or opposed spins."]}, "run_times": {"relaxation_and_ground_state": ["The learned potential PET-MAD, first guess at the structure, which DFT may not use (16 atoms): 12 s on 4 vCPUs (AMD EPYC).", "Our DFT code, r²SCAN single point, 9 runs (16 atoms): from 17 s (96 k-points, light settings) to 43 s (36 k-points, spin-polarised) on 4 vCPUs (AMD EPYC), summing to 5.0 min.", "Our DFT code, r²SCAN single point, 2 runs (spin-polarised, light settings): 25 s (16 atoms, 96 k-points) and 28 s (32 atoms, 48 k-points) on 16 vCPUs (AMD EPYC).", "Our DFT code, r²SCAN relaxation (16 atoms, 175 k-points, 4 steps): 22 s on 16 vCPUs (AMD EPYC).", "Our DFT code, r²SCAN single point with band energies (16 atoms, 175 k-points, bands at 78 k-points): 24 s on 16 vCPUs (AMD EPYC).", "Our DFT code, r²SCAN single point with density of states (16 atoms, 80 k-points, 640-point k-mesh for the density of states): 16 s on 16 vCPUs (AMD EPYC).", "Our DFT code, r²SCAN+SOC single point with density of states (16 atoms, 80 k-points, 640-point k-mesh for the density of states): 47 s on 16 vCPUs (AMD EPYC).", "Together these used 64 vCPU-minutes."]}}